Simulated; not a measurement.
{"formula": "SrPd4O8", "space_group": "R-3m", "property": "dielectric response", "method": {"name": "PBEsol+U (U = 3.5 eV on Pd) perturbation theory, at 0 K, in its magnetic order and averaged over that order's domains", "program": "dft", "known_error": "In our tests of PBEsol on magnetic insulators, nearly all with a U, the electronic permittivity was typically 17% above the measured one (17 crystals, whose mean errors ran from 5 to 40%), and the static one typically 15% off, mostly too high, and at worst by about 43% (19, many measured at room temperature), but no tested crystal had a moment on a 4d or 5d metal."}, "notes": ["The indices and the reflectance, at normal incidence, hold well below the gap and above the vibrations, and the polarisability is by Clausius and Mossotti's relation. A single permittivity is a mean over directions, and the single index and the reflectance follow from the mean electronic permittivity. The principal indices are listed lowest first, and the birefringence is their spread.", "Tensors have x along a and y in the plane of a and b, and a Born tensor is that of the atom at its site's listed position, with a row for each direction of the field. An element's sites are numbered in the structure's order.", "The listed frequencies are harmonic, at Γ and transverse, with each degenerate set given once. Stability away from Γ wasn't calculated.", "The remaining notes are on the crystal's structure and ground state.", "r²SCAN can choose the wrong magnetic order, or give one to a crystal that really has none."], "caution": "Some of these results are doubtful; see the notes after them.", "values": {"static_permittivity": 10.3, "electronic_permittivity": 6.47, "ionic_permittivity": 3.83, "refractive_index": 2.54, "principal_refractive_indices": [1.771, 2.851, 2.851], "birefringence": 1.08, "reflectance_below_the_gap": 0.19, "electronic_polarisability_Å3_per_formula_unit": 30.2, "static_permittivity_tensor": [[12.7, 0, 0], [0, 12.7, 0], [0, 0, 5.56]], "electronic_permittivity_tensor": [[8.13, 0, 0], [0, 8.13, 0], [0, 0, 3.14]], "born_charges_e": [{"site": "Sr", "mean": 2.6, "tensor": [[1.68, 0, 0], [0, 1.68, 0], [0, 0, 4.44]]}, {"site": "Pd1", "mean": 2.47, "tensor": [[3.4, 0, 0], [0, 3.4, 0], [0, 0, 0.6]]}, {"site": "Pd2", "mean": 2.89, "tensor": [[2.59, 0, 0], [0, 5.48, -0.91], [0, -0.34, 0.59]]}, {"site": "O1", "mean": -1.67, "tensor": [[-2.35, 0, 0], [0, -2.35, 0], [0, 0, -0.32]]}, {"site": "O2", "mean": -1.73, "tensor": [[-1.68, -0.7, -0.01], [-0.7, -2.49, 0.01], [-0.15, 0.09, -1.03]]}], "infrared_active_frequencies_cm-1": [92, 129, 169, 179, 195, 288, 338, 450, 454, 485, 508, 544, 558, 579], "permittivity_that_each_adds": [0.69, 0.04, 0.62, 0.1, 0.07, 0.16, 0.02, 0.07, 0.07, 0.32, 1.42, 0.02, 0.19, 0.04], "other_optical_frequencies_cm-1": [182, 354, 410, 449, 481, 483, 492, 497, 514, 522], "highest_polar_longitudinal_frequency_cm-1": 603}, "structure": {"cell": {"a": 6.192, "c": 17.914}, "sites": [["Sr", "3a", 0, 0, 0], ["Pd", "3b", 0, 0, 0.5], ["Pd", "9d", 0.5, 0, 0.5], ["O", "6c", 0, 0, 0.2213], ["O", "18h", 0.1535, 0.8465, 0.108]], "relaxed_in": "r²SCAN", "starting_structure": "a calculated one from the Alexandria database"}, "ground_state": {"method": "r²SCAN", "program": "dft", "energy_above_hull_meV_per_atom": 70, "magnetic_order": "antiferromagnetic"}, "notes_on_the_results": {"notes": ["In r²SCAN the gap is under 0.3 eV, so the crystal was relaxed again in PBEsol+U, with a U of 3.5 eV on Pd. These results are for that crystal, and the structure that is given is the one from which it began. The new cell is 1.3% smaller, and its gap on the k-mesh is 0.42 eV.", "The k-mesh may be coarse for the vibrations. It wasn't refined further, since a small error in their forces would change the static permittivity by under 4%.", "The least direct gap is only 0.42 eV in PBEsol+U, whose gaps are usually too narrow, so the electronic permittivity and the figures that grow with it may be too large. In our tests r²SCAN's ε∞ was 7% above measurement in GaAs, but 29% in Cu₂O, whose band edge has d states.", "Of the 3.83 that the ions add to the mean permittivity, 1.42 comes from the vibration at 508 cm⁻¹ (kinetic energy 82% O and 18% Pd), 0.69 from that at 92 cm⁻¹ (80% Sr and 15% Pd) and 0.62 from that at 169 cm⁻¹ (83% Sr and 14% Pd). The polar vibrations' mean frequency, weighted by what each adds and taken over inverse squares, is 179 cm⁻¹.", "The lowest optical vibration's kinetic energy is 80% Sr and 15% Pd, and the highest one's 76% O and 24% Pd.", "With so narrow a gap the electronic permittivity can be far off.", "The structure's symmetry forbids piezoelectricity.", "The remaining notes are on the crystal's structure and ground state.", "Without a U, the gap in r²SCAN of a compound with moments on an open d shell can be several times too narrow."]}, "run_times": {"this_property": ["PBEsol+U single point, 6 runs (26 atoms, 30 k-points, spin-polarised): 27 to 53 s each on 4 vCPUs (Intel Xeon), summing to 4.2 min.", "PBEsol+U single point, 2 runs (26 atoms, spin-polarised): 38 s (120 k-points) and 55 s (98 k-points) on 16 vCPUs (Intel Xeon).", "PBEsol+U search for the lowest filling of the orbitals (26 atoms, 9 k-points, spin-polarised, light settings): 24 s on 4 vCPUs (Intel Xeon).", "PBEsol+U relaxation (26 atoms, 64 k-points, spin-polarised, 6 steps): 48 s on 16 vCPUs (Intel Xeon).", "PBEsol+U single point with band energies, 3 runs (26 atoms, 98 k-points, spin-polarised): from 20 s (bands at 15 k-points) to 91 s (bands at 122 k-points) on 16 vCPUs (Intel Xeon), summing to 2.6 min.", "PBEsol+U DFPT Γ-point phonons, permittivity and Born charges with their ground state (26 atoms, 98 k-points, further k-points of its own for the field's response, spin-polarised): 17 min on 16 vCPUs (Intel Xeon).", "Together these used 6.2 vCPU-hours."]}}